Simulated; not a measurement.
{"formula": "Sc6P3TeS2", "space_group": "C2/m", "property": "electric field gradients and quadrupole couplings", "method": {"name": "r²SCAN", "program": "dft", "known_error": "In our tests on 74 crystals, 83 quadrupole couplings of various elements lay typically 10% from the measured ones, and within 25% four times in five, though small ones can be far off."}, "notes": ["The gradients are for atoms at rest. Vzz is the tensor's principal value of largest size. A coupling is the size of eQVzz/h, for the isotope's tabulated quadrupole moment Q (Stone, IAEA, INDC(NDS)-0833, 2021). A site's number counts its element's sites in the structure's order.", "Spin–orbit coupling is left out, which can move the gradients at and beside Te. In our tests it moved some heavy elements' by next to nothing, and Bi's in Bi₂Se₃ by over half."], "structure": {"cell": {"a": 16.64, "b": 3.789, "c": 7.675, "beta": 104}, "sites": [["Sc", "4i", 0.1651, 0, 0.0898], ["Sc", "4i", 0.1779, 0, 0.5814], ["Sc", "4i", 0.4989, 0, 0.7789], ["P", "2a", 0, 0, 0], ["P", "4i", 0.3357, 0, 0.6687], ["Te", "2c", 0, 0, 0.5], ["S", "4i", 0.3311, 0, 0.1645]], "relaxed_in": "r²SCAN", "starting_structure": "a calculated one from the Alexandria database"}, "values": {"sites": {"Sc1": {"Vzz_1e21_V_per_m2": -0.36, "asymmetry": 0.69, "Vzz_axis": "along its bonds to P and S", "isotope": "45Sc", "quadrupole_coupling_size_MHz": 1.94, "highest_NQR_line_MHz": 0.395}, "Sc2": {"Vzz_1e21_V_per_m2": -1.48, "asymmetry": 0.16, "Vzz_axis": "towards a neighbouring P", "isotope": "45Sc", "quadrupole_coupling_size_MHz": 7.9, "highest_NQR_line_MHz": 1.69}, "Sc3": {"Vzz_1e21_V_per_m2": 1.61, "asymmetry": 0.05, "Vzz_axis": "along its bonds to P and S", "isotope": "45Sc", "quadrupole_coupling_size_MHz": 8.56, "highest_NQR_line_MHz": 1.83}, "P1": {"Vzz_1e21_V_per_m2": 1.72, "asymmetry": 0.09}, "P2": {"Vzz_1e21_V_per_m2": -0.98, "asymmetry": 0.26}, "Te": {"Vzz_1e21_V_per_m2": -1.6, "asymmetry": 0.21}, "S": {"Vzz_1e21_V_per_m2": -0.62, "asymmetry": 0.65, "isotope": "33S", "quadrupole_coupling_size_MHz": 1.03, "highest_NQR_line_MHz": 0.551}}}, "ground_state": {"method": "r²SCAN", "program": "dft", "energy_above_hull_meV_per_atom": 50, "magnetic_order": "none"}, "notes_on_the_results": {"notes": ["At Sc1, a coarser mesh of k-points changes the gradient by 6%.", "At P1, P2, Te and S, a coarser mesh of k-points may change the gradient by up to a quarter, or by 0.04 × 10²¹ V/m² where it is small."]}, "run_times": {"this_property": ["r²SCAN single point with electric field gradients, 2 runs (12 atoms): 13 s (450 k-points) and 24 s (972 k-points) on 16 vCPUs (AMD EPYC)."]}}